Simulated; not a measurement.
{"formula": "C12H11BrN2O", "space_group": "P-1", "property": "orbital make-up of the electronic states", "method": {"name": "r²SCAN+rVV10, with Löwdin's projections of the states", "program": "our DFT code", "known_error": "In our tests on 61 crystals, our DFT code and VASP agreed within 0.05 eV on a centre and 1 point on a share nine times in ten, but another choice of orbitals often changes a share by 10 to 60% of itself, and typically moves a centre by 0.1 eV, or by 0.3 for an early metal's d and 0.7 for a metal's p."}, "notes": ["Our DFT code projects the states on free atoms' orbitals, made orthogonal by Löwdin's method, and our own script averages over energy, so counts and shares are approximate.", "A shell's centre is the mean energy of the middle 80% of its filled states, over all its element's atoms, and its marks are the means around their 10% and 90% points. Its count includes its share of the bonds, so a formally empty shell has one too.", "What a shell has below the lowest energy that is counted, as in the 2s bands of N, O and F, is left out, so its count can be short.", "Energies are from the valence-band top, and states are counted down to −12 eV. A shell may have gaps between its marks, so its centre is a mean and needn't be a level. Weight in a distant band can pull a mark far out, and the centre too.", "The shares of the highest filled and the lowest empty state are means over any states that are degenerate with them. Those within 0.3 eV can differ, since a flatter band nearby can outweigh that state.", "The rest of the states lies in shells that aren't named, such as most elements' outer s, or in no orbital, as between the atoms.", "These states are calculated without spin–orbit coupling, which would split Br 4p.", "The remaining notes are on the crystal's structure and ground state.", "In a crystal of molecules, the gap in r²SCAN+rVV10 was typically 35 to 45% narrower than by G₀W₀ in our tests."], "structure": {"cell": {"a": 7.581, "b": 8.906, "c": 8.584, "alpha": 96.39, "beta": 108.57, "gamma": 89.74}, "sites": [["C", "2i", 0.0248, 0.2493, 0.0168], ["C", "2i", 0.0687, 0.1397, 0.892], ["C", "2i", 0.2072, 0.004, 0.7382], ["C", "2i", 0.2443, 0.1157, 0.8689], ["C", "2i", 0.2858, 0.293, 0.5302], ["C", "2i", 0.272, 0.8329, 0.5439], ["C", "2i", 0.3568, 0.4134, 0.652], ["C", "2i", 0.3347, 0.6324, 0.3507], ["C", "2i", 0.407, 0.2095, 0.4668], ["C", "2i", 0.4271, 0.1896, 0.9654], ["C", "2i", 0.402, 0.7533, 0.4749], ["C", "2i", 0.4546, 0.5478, 0.2864], ["H", "2i", 0.0504, 0.3652, -0.0038], ["H", "2i", 0.1128, 0.232, 0.1414], ["H", "2i", 0.1208, 0.7647, -0.0088], ["H", "2i", 0.1383, 0.2648, 0.485], ["H", "2i", 0.1254, 0.7979, 0.4867], ["H", "2i", 0.1868, 0.6036, 0.3064], ["H", "2i", 0.3546, 0.1143, 0.3725], ["H", "2i", 0.425, 0.3118, 0.9612], ["H", "2i", 0.4667, 0.1692, 0.0953], ["H", "2i", 0.4032, 0.453, 0.192], ["H", "2i", 0.4654, 0.8549, 0.0851], ["O", "2i", 0.0229, 0.9629, 0.6862], ["N", "2i", 0.0635, 0.9495, 0.2141], ["N", "2i", 0.3277, 0.9363, 0.6678], ["Br", "2i", 0.1905, 0.5287, 0.7391]], "relaxed_in": "r²SCAN+rVV10", "starting_structure": "a measured one from the Crystallography Open Database"}, "values": {"filled_shells": {"C 2p": {"electrons_per_atom": 2.8, "centre_eV": -5.08, "lower_mark_eV": -9.4, "upper_mark_eV": -1.4}, "H 1s": {"electrons_per_atom": 0.7, "centre_eV": -5.52, "lower_mark_eV": -9.4, "upper_mark_eV": -2.9}, "O 2p": {"electrons_per_atom": 4.0, "centre_eV": -5.33, "lower_mark_eV": -9.4, "upper_mark_eV": -1.6}, "N 2p": {"electrons_per_atom": 3.4, "centre_eV": -3.73, "lower_mark_eV": -9.3, "upper_mark_eV": -0.8}, "Br 4p": {"electrons_per_atom": 5.0, "centre_eV": -2.87, "lower_mark_eV": -6.1, "upper_mark_eV": -1.5}}, "shares_within_0.3_eV_of_the_valence_band_top_percent": {"C 2p": 64, "N 2p": 27, "Br 4p": 5, "H 1s": 3, "the rest": 1}, "shares_within_0.3_eV_of_the_conduction_band_bottom_percent": {"C 2p": 70, "N 2p": 20, "O 2p": 4, "Br 4p": 2, "H 1s": 1, "the rest": 3}, "shares_of_the_highest_filled_state_percent": {"C 2p": 64, "N 2p": 28, "Br 4p": 5, "H 1s": 3, "the rest": 1}, "shares_of_the_lowest_empty_state_percent": {"C 2p": 70, "N 2p": 21, "O 2p": 4, "H 1s": 1, "Br 4p": 1, "the rest": 3}}, "ground_state": {"method": "r²SCAN+rVV10", "program": "our DFT code", "energy_above_hull_meV_per_atom": 306, "magnetic_order": "none"}, "notes_on_the_results": {"notes": ["The remaining notes are on the crystal's structure and ground state.", "Its volume ends 8% smaller than in the measured structure from which it began. The calculation leaves out thermal and zero-point expansion."]}, "run_times": {"this_property": ["Our DFT code, r²SCAN+rVV10 single point with density of states (54 atoms, 36 k-points, 392-point k-mesh for the density of states): 1.8 min on 16 vCPUs (AMD EPYC)."]}}